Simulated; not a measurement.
{"formula": "Ca2BiSbO6", "space_group": "R3", "property": "band gap under pressure", "method": {"name": "r²SCAN, from cells of slightly less and more volume with the shape and atoms relaxed, at 0 K", "program": "dft", "known_error": "In our tests of r²SCAN on nine mostly stiff crystals without moments, the gap's dE/d ln V was on average 1.0 eV from the measured one and its dE/dP 7 meV per GPa, though a soft crystal's error per GPa can be many times that."}, "notes": ["The slopes leave out spin–orbit coupling, which can change them.", "The remaining notes are on the crystal's structure and ground state.", "With spin–orbit coupling a gap in r²SCAN is usually too narrow, so it needn't be nearer the real one than the gap without."], "caution": "Some of these results are doubtful; see the notes after them.", "structure": {"cell": {"a": 5.733, "c": 14.983}, "sites": [["Ca", "3a", 0, 0, 0], ["Ca", "3a", 0, 0, 0.4904], ["Bi", "3a", 0, 0, 0.2196], ["Sb", "3a", 0, 0, 0.7064], ["O", "9b", 0.0155, 0.3912, 0.4386], ["O", "9b", 0.0721, 0.6899, 0.2853]], "relaxed_in": "r²SCAN", "starting_structure": "a calculated one from the Alexandria database"}, "values": {"gap_slope_with_pressure_meV_per_GPa": null, "gap_slope_with_log_volume_eV": null, "least_direct_gap_slope_with_log_volume_eV": -1.57, "hydrostatic_bulk_modulus_GPa": 116}, "ground_state": {"method": "r²SCAN", "program": "dft", "energy_above_hull_meV_per_atom": 43, "band_gap_eV": 2.99, "band_gap_with_spin_orbit_eV": 2.69, "magnetic_order": "none"}, "notes_on_the_results": {"notes": ["With 2% less and more volume (steps of 0.02 in ln V), and the shape and atoms relaxed, the pressure changes by +2.47 and −2.19 GPa, which is a bulk modulus of 116 GPa. Each 1% of volume changes a by 0.18% and c by 0.63%.", "The r²SCAN gap changes by +40 meV when squeezed and by −29 meV when stretched. Those make no single slope. The squeezed side alone gives a dE/d ln V of −2.02 eV and the stretched side −1.45, and neither counts as a result.", "The least direct gap changes by +31 meV when squeezed and by −31 meV when stretched, so its dE/d ln V is −1.57 eV and its dE/dP is 13.5 meV per GPa.", "The remaining notes are on the crystal's structure and ground state.", "Without spin–orbit coupling, a wide gap in r²SCAN of an oxide of Bi is typically within about 10% of the measured edge of absorption."]}, "run_times": {"this_property": ["r²SCAN relaxation in a fixed cell, 5 runs (10 atoms, 320 k-points): from 12 s (3 steps) to 21 s (6 steps) on 16 vCPUs (AMD EPYC), summing to 86 s.", "r²SCAN single point with band energies, 3 runs (10 atoms, 4×4×4 k-mesh, bands at 44 k-points): 11 to 13 s each on 4 vCPUs (AMD EPYC), summing to 36 s.", "Together these used 25 vCPU-minutes."]}}